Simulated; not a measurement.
{"fragment": "Cu(Me-amd)", "formula": "CuC4H9N2", "covered_by": "Al*, 23 in the cell, or 15.7 a nm²", "abbreviations": {"Me-amd": "N,N'-dimethylacetamidinate, C4H9N2"}, "face": "θ-CuAl₂(001)", "about": "Part of a network of reactions for the thermal atomic layer deposition of CuAl2 on itself. The slab was cut from the crystal at rev-vdW-DF2's lattice (a = 6.044, c = 4.870 Å), and is 7.1 Å thick, with its lowest 55% of atoms held and Al outermost. In rev-vdW-DF2 it had the lowest surface energy of 29 endings of 9 low-index faces that aren't polar, each in its smallest cell, at chemical potentials midway between those of the film's equilibria with its two neighbouring solids. In rev-vdW-DF2's tests of this slab with Cl, CO and an adatom, a finer k-mesh than the energies' moved an energy of adsorption by up to 0.07 eV (5.8%), a wider cell (where the site was the same) by 0.02 eV (1.8%), and more held layers by 0.10 eV (8.0%), where the percentages are of those energies' mean size. The film is taken to be this form of the crystal, though it may grow in another, or be amorphous.", "method": "Plane-wave PAW DFT in our DFT code. rev-vdW-DF2 made the structures and vibrations, from starts that learned potentials proposed, and r²SCAN+rVV10, optB88-vdW and RPBE are single points on those structures. optB88-vdW is close kin to rev-vdW-DF2, so their agreement shows little. RPBE has no dispersion, so it binds large fragments too weakly, to the slab and to each other. A star marks what is adsorbed. Energies are electronic, with no zero-point energy unless they say so. PET-MAD ran with D3 dispersion. The slab is Al64Cu24, with its lowest 48 atoms held, in a cell of 1.46 nm² by 27.5 Å, with a dipole correction. Its k-mesh is 3×3 for structures and 3×3 for energies, which are extrapolated from a Gaussian smearing of 0.2 eV. Each energy had a search for lower electronic states. rev-vdW-DF2's also tested for a magnet, and the other methods have spin only where it found one. In a bond or a structure the slab's atoms are marked (s) and the layer's (l), and z is from the slab's highest atom under the layer alone. Atoms count as bonded within 1.22 times the sum of their covalent radii plus 0.1 Å, and hollows of different stacking aren't told apart. Wavenumbers are with the slab held still, so by the reduced mass the stretch of a bond to one of its atoms is too low, by up to about half where that atom is much the lighter. The layer is held still too, so the stretch of a heavy atom's bond to one of its light atoms can be several times too low. The layer serves as the surface. Its atoms stay near their places in the lowest arrangement found in which all touch the slab, and none of the slab's moves by over about 1.8 Å. Each energy is taken against that layer alone. Whatever the equation names is added to the whole layer. Whether such a layer would form, or last at a process's temperature, isn't tested here.", "the_layer_alone_in_rev-vdW-DF2": {"copies_by_their_bonds": {"Al to 4 Al and 1 Cu": 7, "Al to 1 Al": 6, "Al to 2 Al": 5, "Al to 3 Al": 3, "no bond to the slab": 2}, "contacts_of_bonding_length_between_copies": {"Al–Al": 59}}, "known_errors": ["Against 9 binding energies of H, O and small molecules on Ru, Rh and Ir, derived from measurements, the mean absolute error was 0.33 eV (29% of the mean size) in rev-vdW-DF2, 0.49 (43%) in r²SCAN+rVV10, 0.33 (29%) in optB88-vdW and 0.29 (25%) in RPBE. In rev-vdW-DF2, all of them were too strong. RPBE's error is mostly that of NH₃ and two alkanes, which it binds too weakly or not at all. In rev-vdW-DF2, 7 differences between them of over 0.2 eV (0.61 on average) were 25% off, and 100% had the right sign. So rev-vdW-DF2 missed our pass mark (0.2 eV and 25%, with differences under 50% off and 85% right in sign). Trends between faces are barely tested. No measured case had a halogen, a precursor or a large ligand, or was on Mo or a compound.", "In all 26 whole reactions that were checked against tabulated enthalpies (of metal halides, carbonyls and RuO₄), all four methods put the way from the gaseous precursor to the film too far uphill, by a mean 1.6 to 1.9 eV a molecule (47% to 57% of the mean size). Their spread doesn't show this error, and how it's shared among the steps is unknown.", "That check is of clean faces. Among spectators only two values were checked, water's binding among O on Ru and CO's barrier to burning among O on Rh (with 0.44 of a layer, against the measured 0.5), and the mean absolute error was 0.18 eV (20% of the mean size) in rev-vdW-DF2, 0.33 (37%) in r²SCAN+rVV10, 0.18 (21%) in optB88-vdW and 0.27 (30%) in RPBE. These are too few for a pass.", "A lower arrangement may exist. A fragment that is no step's reactant has seldom had such a start.", "Of 161 random states and tops on covered faces, a search twice as long from another seed found one lower by over 0.1 eV for 29 (18%), by 1.12 eV at most, and only a higher one for 25. It found one for 1 of the 2 that had none.", "In 14 random cases with no spin in the narrower cells, VASP's r²SCAN+rVV10 gave the saddles' heights over their two ends within 0.008 eV of this program's on average (1.0% of their mean size), and 0.04 eV at worst."], "search": "The learned potential PET-MAD relaxed 112 starts, and then 96 changes to the lowest. The starts brought the free molecule down onto the layer, so a lower form may lie behind a barrier. Another learned potential relaxed the lowest again, with more starts. DFT relaxed 5 of the proposed structures.", "reaction": "Cu(Me-amd)(g) → Cu(Me-amd)*", "its_energy_eV": {"covered": {"rev-vdW-DF2": -4.8, "r²SCAN+rVV10": -5.43, "optB88-vdW": -4.81, "RPBE": -3.61, "range": "1.82 eV, 39% of their mean size (0.63 eV without RPBE)", "signs": "agree"}}, "in_rev-vdW-DF2": {"bonded": "Cu to 6 Al; N to 1 Al", "bonds_to_the_slab_Å": {"Cu1–Al(l)": [2.46, 2.46, 2.5, 2.54, 2.56], "Cu1–Al(s)": [2.72], "N12–Al(l)": [1.9]}, "own_bonds_Å": {"Cu1–N6": 2.0, "C2–N6": 1.46, "N6–C7": 1.32, "C7–C8": 1.51, "C7–N12": 1.36, "N12–C13": 1.46}, "bader_charge_e": -1.85, "bader_charges_e": {"Cu1": -1.12, "C2": 0.33, "N6": -1.13, "C7": 1.02, "C8": 0.01, "N12": -1.38, "C13": 0.33}, "work_function_eV": {"the_layer_alone": 4.32, "with_it": 3.59}, "structure_Å": "Cu1 0.00 0.00 2.61; C2 0.24 -1.37 5.22; H3 0.56 -2.08 4.45; H4 1.02 -1.35 6.00; H5 -0.69 -1.78 5.66; N6 0.02 -0.06 4.61; C7 -0.15 0.99 5.39; C8 -0.23 0.85 6.89; H9 -1.01 1.50 7.30; H10 0.73 1.15 7.35; H11 -0.44 -0.18 7.19; N12 -0.26 2.23 4.86; C13 -0.45 3.37 5.76; H14 -0.40 4.30 5.17; H15 -1.44 3.35 6.25; H16 0.33 3.43 6.53; Al(s) 0.44 0.28 -0.06; Al(l) -1.93 0.96 1.42; Al(l) -1.52 -1.89 1.99; Al(l) -0.14 2.52 2.99; Al(l) 2.02 1.28 2.02; Al(l) 1.52 -1.68 1.44"}, "notes": ["So that value says nothing of the layer's effect, and isn't given."], "doubts": ["Some of these results are doubtful; see the notes after them."], "notes_on_the_results": {"doubts": ["Cu(Me-amd)* moves distant atoms of the slab or the layer by up to 1.42 Å, so its energy may include a change of the face itself.", "In rev-vdW-DF2 1 of 5 starts of Cu(Me-amd)* didn't stay as they were. The lowest of those moved an atom of the surface by 1.6 Å, 0.13 eV above the given state."]}, "run_times": ["a search for a fragment's layers with the learned potential PET-MAD (116 atoms): 3,541 s on 16 vCPUs (AMD EPYC).", "anneals by molecular dynamics, and relaxations with a learned potential, and not DFT (111 atoms): 121 s on one shared H100.", "relaxations with a learned potential, and not DFT, 2 runs (111 to 127 atoms): 2 to 21 s each on one shared H100.", "rev-vdW-DF2 relaxation of a slab in our DFT code, 8 runs (111 atoms): 81 to 189 s each on 16 vCPUs (AMD EPYC).", "rev-vdW-DF2 single point on a slab in our DFT code, with a search for lower electronic states, 4 runs (111 to 127 atoms): 62 to 598 s each on 16 vCPUs (AMD EPYC, Intel Xeon).", "a search for a fragment's poses with the learned potential PET-MAD (127 atoms): 1,774 s on 16 vCPUs (Intel Xeon).", "rev-vdW-DF2 relaxation of a slab in our DFT code, 5 runs (127 atoms): 273 to 642 s each on 32 vCPUs (AMD EPYC).", "r²SCAN+rVV10 single point on a slab in our DFT code, with a search for lower electronic states, 2 runs (111 to 127 atoms): 134 to 166 s each on 16 vCPUs (AMD EPYC).", "optB88-vdW single point on a slab in our DFT code, with a search for lower electronic states, 2 runs (111 to 127 atoms): 56 to 59 s each on 16 vCPUs (AMD EPYC).", "RPBE single point on a slab in our DFT code, with a search for lower electronic states, 2 runs (111 to 127 atoms): 54 to 63 s each on 16 vCPUs (AMD EPYC, Intel Xeon).", "rev-vdW-DF2 force constants of an adsorbate by finite differences in our DFT code, 3 runs (127 atoms): 1,326 to 3,177 s each on 16 vCPUs (AMD EPYC, Intel Xeon)."]}